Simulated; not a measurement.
{"formula": "LaScMgGa", "space_group": "F-43m", "property": "orbital make-up of the electronic states", "method": {"name": "r²SCAN, with Löwdin's projections of the states", "program": "our DFT code", "known_error": "In our tests on 61 crystals, our DFT code and VASP agreed within 0.05 eV on a centre and 1 point on a share nine times in ten, but another choice of orbitals often changes a share by 10 to 60% of itself, and typically moves a centre by 0.1 eV, or by 0.3 for an early metal's d and 0.7 for a metal's p."}, "notes": ["Our DFT code projects the states on free atoms' orbitals, made orthogonal by Löwdin's method, and our own script averages over energy, so counts and shares are approximate.", "A shell's centre is the mean energy of the middle 80% of its filled states, over all its element's atoms, and its marks are the means around their 10% and 90% points. Its count includes its share of the bonds, so a formally empty shell has one too.", "Energies are from the Fermi level, and states are counted down to −12 eV, or −17 for La 5d, Sc 3d, Ga 4s and Ga 4p. A shell may have gaps between its marks, so its centre is a mean and needn't be a level. Weight in a distant band can pull a mark far out, and the centre too.", "Densities of states are of both spins, and are converged to about 5%, except beside narrow peaks and in dips. Those at the Fermi level are averaged over about 0.1 eV, so beside a steep edge they take in its tail.", "The rest of the states lies in shells that aren't named, such as most elements' outer s, or in no orbital, as between the atoms. Most metals' empty p shells aren't projected on, so their neighbours' counts and shares take in part of that weight.", "The d shells of La and Sc are wide enough to take in part of the neighbours' states, so their weight in the filled states and at the Fermi level can be too high.", "The f shell of La is empty in the free atom, so its count is mixed in from other states, and its weight in the filled states and at the Fermi level depends much on the projection."], "values": {"filled_shells": {"La 5d": {"electrons_per_atom": 2.9, "centre_eV": -1.74, "lower_mark_eV": -4.5, "upper_mark_eV": -0.3}, "La 4f": {"electrons_per_atom": 0.2, "centre_eV": -0.88, "lower_mark_eV": -2.3, "upper_mark_eV": -0.1}, "Sc 3d": {"electrons_per_atom": 1.7, "centre_eV": -1.09, "lower_mark_eV": -3.6, "upper_mark_eV": -0.1}, "Ga 4s": {"electrons_per_atom": 1.3, "centre_eV": -6.06, "lower_mark_eV": -6.7, "upper_mark_eV": -4.4}, "Ga 4p": {"electrons_per_atom": 2.6, "centre_eV": -1.75, "lower_mark_eV": -3.5, "upper_mark_eV": -0.7}}, "states_at_the_fermi_level_per_eV_per_atom": 0.69, "mean_states_per_eV_per_atom_in_ranges_from_the_fermi_level": {"−1.5 to 0 eV": 0.74, "−0.3 to 0 eV": 0.71, "0 to 0.3 eV": 0.64, "0 to 1.5 eV": 1.12}, "shares_at_the_fermi_level_percent": {"Sc 3d": 47, "La 5d": 32, "La 4f": 4, "Ga 4p": 3, "Ga 4s": 1, "the rest": 12}, "states_at_the_fermi_level_per_eV_per_atom_of_its_element": {"La 5d": 0.88, "La 4f": 0.12, "Sc 3d": 1.3, "Ga 4s": 0.026, "Ga 4p": 0.093}}, "structure": {"cell": {"a": 7.307}, "sites": [["La", "4a", 0, 0, 0], ["Sc", "4b", 0.5, 0.5, 0.5], ["Mg", "4c", 0.25, 0.25, 0.25], ["Ga", "4d", 0.75, 0.75, 0.75]], "relaxed_in": "r²SCAN", "starting_structure": "a calculated one from the Alexandria database"}, "ground_state": {"method": "r²SCAN", "program": "our DFT code", "energy_above_hull_meV_per_atom": 120, "magnetic_order": "none"}, "notes_on_the_results": {"notes": ["Within 1.5 eV of the Fermi level the density of states, per eV and atom and averaged over about 0.1 eV, is highest (2.34) at +1.20 eV. It stays above half of that from +0.78 to +1.38 eV. Within 1.5 eV of the Fermi level it is lowest (0.41) at +0.55 eV."]}, "run_times": {"this_property": ["Our DFT code, r²SCAN single point with density of states (4 atoms, 9×9×9 k-mesh, 16×16×16 k-mesh for the density of states): 32 s on 4 vCPUs (Intel Xeon)."]}}